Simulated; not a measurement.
{"formula": "Cs2SnTe2Se", "space_group": "C2/m", "property": "band gap under pressure", "method": {"name": "r²SCAN+rVV10, from cells of slightly less and more volume with the shape and atoms relaxed, at 0 K", "program": "dft", "known_error": "In our tests of r²SCAN on nine mostly stiff crystals without moments, the gap's dE/d ln V was on average 1.0 eV from the measured one and its dE/dP 7 meV per GPa, though a soft crystal's error per GPa can be many times that."}, "notes": ["The slopes leave out spin–orbit coupling, which can change them.", "The remaining notes are on the crystal's structure and ground state.", "The gap in r²SCAN+rVV10 is typically 20 to 30% too narrow, by our tests.", "With spin–orbit coupling a gap in r²SCAN+rVV10 is usually too narrow, so it needn't be nearer the real one than the gap without."], "caution": "Some of these results are doubtful; see the notes after them.", "structure": {"cell": {"a": 15.243, "b": 7.713, "c": 11.091, "beta": 125.49}, "sites": [["Cs", "4i", 0.0899, 0, 0.3529], ["Cs", "4i", 0.283, 0, 0.1623], ["Sn", "4i", 0.3858, 0, 0.8133], ["Te", "4i", 0.1889, 0, 0.7566], ["Te", "4i", 0.4043, 0, 0.5868], ["Se", "4g", 0, 0.2487, 0]], "relaxed_in": "r²SCAN+rVV10", "starting_structure": "a calculated one from the Open Quantum Materials Database"}, "values": {"gap_slope_with_pressure_meV_per_GPa": -81.8, "gap_slope_with_log_volume_eV": 0.86, "least_direct_gap_slope_with_log_volume_eV": 0.86, "hydrostatic_bulk_modulus_GPa": 10.5}, "ground_state": {"method": "r²SCAN+rVV10", "program": "dft", "energy_above_hull_meV_per_atom": 4, "band_gap_eV": 1.74, "band_gap_with_spin_orbit_eV": 1.63, "magnetic_order": "none"}, "notes_on_the_results": {"notes": ["With 2% less and more volume (steps of 0.02 in ln V), and the shape and atoms relaxed, the pressure changes by +0.22 and −0.20 GPa, which is a bulk modulus of 10.5 GPa. Each 1% of volume changes a by 0.62%, b by 0.30% and c by 0.41%, and the angles too.", "The r²SCAN+rVV10 gap changes by −17 meV when squeezed and by +17 meV when stretched, so dE/d ln V is 0.86 eV and dE/dP is −81.8 meV per GPa.", "The gap stays direct, so the least direct gap has nearly the same slope.", "A slope of under 1 eV in the volume is within the method's error, so even its sign is unsure."]}, "run_times": {"this_property": ["r²SCAN+rVV10 relaxation in a fixed cell, 7 runs (12 atoms, 75 k-points): from 7 s (1 step) to 17 s (5 steps) on 16 vCPUs (AMD EPYC), summing to 90 s.", "r²SCAN+rVV10 single point with band energies, 3 runs (12 atoms, 18 k-points, bands at 51 k-points): 6 to 42 s each on 16 vCPUs, summing to 57 s.", "Together these used 39 vCPU-minutes."]}}